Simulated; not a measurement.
{"formula": "CsPu(AsO4)2", "space_group": "P-3", "property": "Bader charges", "method": {"name": "r²SCAN+U (U = 1 eV on Pu), with Bader's analysis of the density", "program": "our DFT code", "known_error": "In our tests on over 100 crystals, our DFT code's and VASP's mean charges of an element differed by 0.01 e in the median, and by about 0.3 e at most, in perchlorates, where our DFT code's match a calculation with all the electrons."}, "notes": ["A Bader charge is not an oxidation state: in a salt it's usually smaller, and in an alloy it also counts how the atoms share the space.", "Our own script averages the atoms' charges, and gives any maximum of the density on a bond between two like atoms of a non-metal or metalloid to those atoms.", "The values leave out spin–orbit coupling.", "The remaining notes are on the crystal's structure and ground state.", "r²SCAN+U can choose the wrong magnetic order, or give one to a crystal that really has none."], "caution": "The crystal's structure or ground state is in some doubt; see the notes after the results.", "structure": {"cell": {"a": 5.258, "c": 9.414}, "sites": [["Cs", "1a", 0, 0, 0], ["Pu", "1b", 0, 0, 0.5], ["As", "2d", "1/3", "2/3", 0.2933], ["O", "2d", "1/3", "2/3", 0.1201], ["O", "6g", 0.0539, 0.3483, 0.3635]], "relaxed_in": "r²SCAN+U (U = 1 eV on Pu)", "starting_structure": "a calculated one from the Alexandria database"}, "values": {"mean_charges_e": {"Cs": 0.92, "Pu": 2.78, "As": 2.82, "O": -1.17}, "mean_basin_volumes_Å3": {"Cs": 38.6, "Pu": 14.8, "As": 8.3, "O": 17.8}}, "ground_state": {"method": "r²SCAN+U", "program": "our DFT code", "energy_above_hull_meV_per_atom": 31, "magnetic_order": "ferromagnetic", "kind_of_order_is_decided_in_this_method": false}, "notes_on_the_results": {"notes": ["The basins leave out 6% of the cell, where the density is under 0.001 electrons per bohr³.", "The remaining notes are on the crystal's structure and ground state.", "The ground state's moments on plutonium are the spins alone, without the orbital moments that spin–orbit coupling brings. The real moments on plutonium, and their order, may be quite different, or they may vanish.", "The magnetic order is undecided, since the lowest states are too close to rank with confidence.", "The gap depends on the order: in r²SCAN+U and on the same k-points, another state, with opposed spins and no net moment, has a gap that is 0.05 eV wider."]}, "run_times": {"this_property": ["Our DFT code, r²SCAN+U single point with Bader charges (12 atoms, 196 k-points, spin-polarised): 24 s on 16 vCPUs (Intel Xeon)."]}}